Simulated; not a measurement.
{"formula": "RaSe3", "space_group": "P-42_1m", "property": "relaxed structure and formation energy", "method": {"name": "r²SCAN+rVV10", "program": "dft", "known_error": "On compounds with a large volume per atom in our tests, it missed measured formation enthalpies by 0.06 eV per atom and volumes by 1.7% on average."}, "notes": ["A learned potential took the relaxation's first steps, and DFT finished it. No distortion of lower symmetry was looked for, except any that an order of spins or orbitals brings, so the crystal may be unstable against one.", "The values with spin–orbit coupling rest on a further run, with no atom moved. All the others leave it out.", "The hull is built from a list of measured and predicted phases of these elements, in the same method. Most of those were relaxed by a learned potential and then loosely by DFT, which in a few left the potential's cell as it was.", "A label such as Se1 counts that element's sites, in the structure's order.", "The formation energy is relative to bcc Ra and trigonal Se.", "Nearly all the compounds of Ra from which the hull is built are copies of like elements' compounds, so a missing competing phase is likelier than usual.", "Radium has no stable isotope, so this crystal is radioactive.", "The gap in r²SCAN+rVV10 is typically 20 to 30% too narrow, by our tests."], "structure": {"cell": {"a": 7.417, "c": 4.347}, "sites": [["Ra", "2a", 0, 0, 0], ["Se", "2c", 0, 0.5, 0.1805], ["Se", "4e", 0.1885, 0.6885, 0.4856]], "relaxed_in": "r²SCAN+rVV10", "before_relaxation": {"source": "a guess, made by putting other elements into another crystal's structure, with its cell estimated from like compounds, by learned potentials and a fit to DFT's volumes", "space_group": "P-42_1m", "cell": {"a": 7.381, "c": 4.519}, "sites": [["Ra", "2a", 0, 0, 0], ["Se", "2c", 0, 0.5, 0.186], ["Se", "4e", 0.1893, 0.6893, 0.4711]]}}, "values": {"formation_energy_eV_per_atom": -1.217, "energy_above_hull_meV_per_atom": 0, "cohesive_energy_eV_per_atom": 3.66, "band_gap_eV": 1.34, "gap_is_direct": false, "least_direct_gap_eV": 1.43, "density_g_per_cm3": 6.43, "volume_Å3_per_atom": 29.89, "magnetic_order": "none", "formation_energy_with_spin_orbit_eV_per_atom": -1.215, "band_gap_with_spin_orbit_eV": 1.26, "least_direct_gap_with_spin_orbit_eV": 1.35, "dimensions_of_bonding": 3, "is_polar": false, "nearest_neighbours_Å": {"Se–Se": 2.38, "Ra–Se": 3.43}, "neighbours": {"Ra": "12 Se (4 at 3.43, 4 at 3.51 and 4 at 3.79 Å)", "Se1": "2 Se at 2.38 Å (112° apart) and 4 Ra at 3.79 Å", "Se2": "1 Se at 2.38 Å and 4 Ra (2 at 3.43 and 2 at 3.51 Å)"}, "lowest_mixture_of_other_formulas": [{"formula": "RaSe2", "space_group": "C2/c", "share_of_atoms": 0.75, "formation_energy_eV_per_atom": -1.548, "structure_is_by_analogy": true}, {"formula": "Se", "share_of_atoms": 0.25}], "energy_above_that_mixture_meV_per_atom": -56}, "notes_on_the_results": {"notes": ["Through its 12 Se, Ra shares faces with 6 Ra, and corners with 12 Ra.", "Another structure of this formula, one built by analogy with a form of BaS₃, in space group P2_12_12, lies 44 meV per atom above the crystal.", "The relaxed crystal is itself among the listed phases, one built by analogy with a form of BaSe₃.", "No moments survive from a start with parallel spins.", "The band gap is indirect, from Γ to a point near k = (0, 0, 0.17). At their nearest, the two edges' k-points lie 0.24 Å⁻¹ apart. The least direct gap lies at Γ. Here k is in the reciprocal axes of the conventional cell."]}, "run_times": {"relaxation_and_ground_state": ["The learned potential PET-MAD, first guess at the structure, which DFT may not use (8 atoms): 13 s on 4 vCPUs (AMD EPYC).", "r²SCAN+rVV10 single point, 3 runs (8 atoms): from 18 s (24 k-points) to 42 s (45 k-points, spin-polarised) on 4 vCPUs (AMD EPYC), summing to 89 s.", "r²SCAN+rVV10 relaxation (8 atoms, 45 k-points, 5 steps): 73 s on 4 vCPUs (AMD EPYC).", "r²SCAN+rVV10 single point with band energies, 2 runs (8 atoms, 54 k-points): 24 s (bands at 47 k-points) and 27 s (bands at 9 k-points) on 4 vCPUs (AMD EPYC).", "r²SCAN+rVV10+SOC single point with band energies (8 atoms, 24 k-points, bands at 12 k-points): 38 s on 16 vCPUs (AMD EPYC).", "Together these used 25 vCPU-minutes."]}}